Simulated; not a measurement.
{"defect": "a dangling bond on Si, backed by three N", "passivant": "F", "place": "4.5 Å into the amorphous Si₃N₄ from interface 1, GaN(1-100) under Si₃N₄", "stack": "Si₃N₄ on GaN(1-100)", "series": ["one dangling bond's passivants (at H166, a dangling bond on Si, backed by three N) in a stack of Si₃N₄ on GaN(1-100), by the passivant", "F on the dangling bonds in a stack of Si₃N₄ on GaN(1-100)"], "model": "The clean cell has 298 atoms and is 12.7 × 10.4 Å in the plane. It repeats 13 Å of GaN and 11 Å of amorphous Si₃N₄, with no vacuum. In the plane the GaN has r²SCAN's lattice constant (a = 3.184 Å). The film is one small, fully bonded network of about 2.8 g/cm³, which stands in for the glass. 10% of its atoms are H, which its band edges and permittivity leave out. Each face has seven Ga–N and seven N–Si bonds to the film. In r²SCAN the highest filled level, which lies mostly on N in the film, is 0.8 eV over the channel's valence edge. One H bridges Ga and Si. The cell is one of 48 networks that were annealed by switching bonds under a model of springs, with 18 H atoms on chosen sorts of site. The learned potential PET-MAD relaxed the lowest, and r²SCAN chose among eight for a low energy, a clean gap, a small field in the channel and a usual density. The cell was aged until 47 anneals and pushes with PET-MAD proposed nothing that r²SCAN put 0.01 eV lower. r²SCAN then relaxed its atoms and its period. A real interface has many local structures, and this is only one.", "method": "Plane-wave PAW DFT in our DFT code, with waves that fade out about a cutoff of 510 eV and end at 561, the one k-point (¼, ¼, ¼) and 0.01 eV of Gaussian smearing. The meta-GGA r²SCAN and the screened hybrid HSE06 each relaxed all the atoms, at a fixed lattice. The learned potential PET-MAD, which knows no charge, relaxed 12 starts of the bare defect and 40 with the passivant, and proposed their forms. Rough neutral single points, and then the relaxed states' orbitals, suggested which charges could be stable with the Fermi level between about 0.5 and 4.8 eV on HSE06's scale below. No charge past ±4 was tried, nor past ±2 in a cell that differs from the clean one only by an O atom or an added H. r²SCAN relaxed the likeliest forms, and any that were built by rule, with the charge +1, 0 or −1 when bare and +2, +1 or 0 with the passivant. In each charge that the passivated one held, it also relaxed any new form among the lowest two that another learned potential found from those forms and 32 or more distortions. For the passivated defect that search had two rounds, whose starts and forms are counted together, repeats included. The second had more and other distortions, and handed up to twice as many forms to r²SCAN. HSE06 relaxed the lowest of them, and further starts. Each charge's lowest state was then solved again with a free spin and a search for lower electronic states. A charge counts only if it stays at the defect, and its periodic images are removed by this study's own solution of Komsa and Pasquarello's model for layered dielectrics. The single points are only of the charges that HSE06 holds. So small a cell can't show a shallow level. A layer's band edges are calculated apart, in the same functional on a k-mesh, and lined up by the potential at its inner atoms. They are the bulk material's, and lack a thin layer's confinement, though a monolayer's are those of the lone sheet. A crystal's have r²SCAN's shift from spin–orbit coupling, which nothing else has, and a glass's lie in the tails of its bands. No energy has vibrations or temperature.", "known_errors": "Against 10 measured activation energies of H₂'s reaction with dangling bonds and of the H's loss, with zero-point terms, HSE06 was 0.35 eV off on average (16% of their size). That missed our marks, but beat predicting no change between like cases. The others' mean misses were: HISS 0.36 eV (17%), r²SCAN 0.39 eV (18%). At the Si and Ge of a channel, its barriers counted from H₂ in the gas were on average 0.33 eV too low (21%), and its energies to free an H atom 0.48 eV too high (18%). Some of the measured barriers count from H₂ dissolved in the oxide, which could move that first error by 0.1 eV (6%) either way. Those are all in Si, SiGe, SiC or SiO₂, and no other material's, passivant's or step's energy was checked. r²SCAN's anharmonic X–H stretches were on average 2.6% from 12 measured ones, some of them on free surfaces. That failed our check, as it did no better between like cases than predicting no change. Against 10 measured levels of dangling bonds at Si and SiC under SiO₂, HSE06 was 0.58 eV off on average (28% of the gap). That failed our check, as it did no better between like cases than predicting no change. On Si its +1/0 levels were on average 0.31 eV too low (28%), and its 0/−1 levels 0.13 eV too high (12%). On SiC those of a C adatom over a second-layer C, which may not be the measured centre, were 2.01 eV too high (62%). On the hollow site, which was tried afterwards, its +1/0 level was 0.43 eV too low (13%), and its 0/−1 level 0.92 eV too high (28%). Against 46 measured levels of main-group defects in bulk crystals, placed in the middle of such stacks' channels, HSE06 gave a value for 43, and was 0.13 eV off on average (7% of the gap). That missed our marks, but beat predicting no change between like cases. Against 24 measured levels of transition metals placed likewise, HSE06 was 0.18 eV off on average (13% of the gap). That passed our check. Against 9 measured levels in insulators, which are less surely assigned, HSE06 gave a value for 7, and was 0.54 eV off on average (8% of the insulator's calculated gap), mostly too low. That missed our marks, but beat predicting no change between like cases. Against 36 measured valence offsets at insulators, HSE06 was 0.73 eV off on average (36% of their size), mostly too low. That missed our marks, but beat predicting no change between like cases. HSE06's isotropic hyperfine couplings were a median of 22% from 9 measured ones. That missed our marks, but beat predicting no change between like cases. At the nitride's K centre (a dangling bond on Si with three N behind it), HSE06 had the neutral's spin on that Si, as measured, at 6 of 6 sites, and the measured negative U at 2 of 6 sites (with no value at 1). The mean of its two levels was 1.22 eV too low (27% of the gap). This is no independent check. A 4×4 k-mesh moved r²SCAN's formation energies of seven defects by up to 0.03 eV (about 1%) in a stack on Si that is 12 Å wide, and a Si vacancy's by 0.18 eV (about 5%) in one of 11 Å. The search for forms had one round unless the method says two, and it can miss a lower one, above all in a glass. After one round, a harder search put some charge over 0.1 eV lower in r²SCAN in 18 of 70 random defects, by 0.55 eV on average (19% of those formation energies) and up to 1.3. After two, a third round did so in 8 of 50 others, by 0.47 eV on average (23% of those formation energies) and up to 1.0. A state with fewer than two unpaired electrons had our DFT code's light search for lower electronic states, and its standard one lowered none of 180 such states. In 139 defects, VASP's r²SCAN levels on the same structures differed by 0.02 eV on average (0.8% of the first layer's HSE06 gap). In 73 cases drawn at random, a wider search from another seed found a passivated form over 0.1 eV lower in r²SCAN for 21, by up to 3.44 eV (74% of its binding energy). In 69 cases, VASP's r²SCAN binding energy on the same structures differed by 0.03 eV on average (0.5%).", "notes": ["The stack was built round an H atom at this site, so a larger passivant may have less room than one that was there as the insulator grew.", "In each charge the search preferred forms in which the passivant stays as a cap on that atom. One with other bonds can be lower.", "The lone interstitial: In HSE06's charge −1 it brings the new bonds Si165–N177, H178–N266 and Si194–F299. Charge +1 is lower in part of the gap, with holes in a new bond between two of the stack's anions beside the F. In HSE06's charge −1 one of the stack's own H atoms has left its bond (N177–H178), which makes another defect. Its energy and levels include that reaction.", "In HSE06 the valence band of amorphous Si₃N₄ reaches into the gap of GaN, to 0.76 eV, so a level or a Fermi level under that lies in that band.", "Bare: The defect may have further levels in its own layer's wider gap, since a charge whose orbital lies in the bands of GaN can't be kept on it here.", "Bare: At a level outside the gap of GaN, one of the two charges would in time give its carrier to those bands. It stays at the defect here, since this thin cell's gap is wider or its own atoms hold it.", "With the passivant: Other charges were tried only in r²SCAN, which gave none that HSE06 took up. This cell can't show a shallow level.", "With the passivant: The defect may have further levels in its own layer's wider gap, since a charge whose orbital lies in the bands of GaN can't be kept on it here."], "conventions": "Edges, levels and orbitals count from each functional's own valence edge of GaN, where that layer comes nearest to the bare defect, though a lone interstitial inside that layer counts from the edge at its own place. A built-in field makes that edge vary with depth, which moves any energy that changes the charge. A binding energy is what it takes to remove the passivant, and a reaction energy is negative where passivation gives energy off. An energy at an edge or at mid-gap has the Fermi level there in GaN, and each defect in its lowest held charge. Atoms keep their numbers in the clean stack, added ones follow those, and z runs across the layers. Each near atom is at its periodic image nearest the defect, so a bond may cross the cell's edge. An IAO charge is an atom's charge in our DFT code's intrinsic atomic orbitals.", "band_edges_eV": {"HSE06": {"GaN": {"valence": 0.0, "conduction": 3.21}, "amorphous Si₃N₄": {"valence": 0.76, "conduction": 5.21}}, "HISS": {"GaN": {"valence": 0.0, "conduction": 4.06}, "amorphous Si₃N₄": {"valence": 0.7, "conduction": 5.98}}, "TASK": {"GaN": {"valence": 0.0, "conduction": 3.11}, "amorphous Si₃N₄": {"valence": 0.85, "conduction": 5.36}}, "r²SCAN": {"GaN": {"valence": 0.0, "conduction": 2.36}, "amorphous Si₃N₄": {"valence": 0.82, "conduction": 4.37}}, "G₀W₀ from HSE06, in the bulk crystal, on HSE06's scale, with no like correction to the defect's levels": {"known_error": "G₀W₀'s edges aren't shown to be better than the hybrids'. It has no vertex terms or vibrations, its gap of Si is 1.41 eV, or 26% over the 1.12 measured at room temperature, and a start from r²SCAN made seven crystals' gaps 6 to 15% narrower.", "GaN": {"valence": -0.8, "conduction": 3.11}}}, "binding_energy_eV": {"against a free F atom": {"with both in charge 0": {"HSE06": 6.08, "HISS": 6.27, "r²SCAN": 6.27}, "at the valence edge": {"r²SCAN": 3.8}, "at mid-gap": {"HSE06": 4.45, "HISS": 4.7, "r²SCAN": 4.98}, "at the conduction edge": {"HSE06": 6.05, "HISS": 5.99, "r²SCAN": 6.16}}, "against interstitial F, as found at one place 4.7 Å into the amorphous Si₃N₄": {"at the valence edge, with that as the fluoride ion": {"r²SCAN": 2.28}, "at mid-gap, with that as the fluoride ion": {"r²SCAN": 2.28}, "at the conduction edge, with that as the fluoride ion": {"r²SCAN": 2.28}, "at the valence edge, with that in its lowest charge, which in HSE06 is +1": {"r²SCAN": 1.01}}}, "reaction_energy_at_mid-gap_eV": {"exchanging atoms with F₂ molecules": {"HSE06": -3.67, "HISS": -4.05, "r²SCAN": -4.12}, "from HF, giving off 1/2 H₂": {"HSE06": -0.77, "HISS": -1.01, "r²SCAN": -1.31}}, "effect on the gap of GaN": {"bare, it has the charge +1 across the gap, as a fixed charge or an ionised donor; with the passivant, it is neutral across the gap": ["HSE06", "r²SCAN"], "bare, it has a deep level in the gap; with the passivant, it is neutral across the gap": ["HISS"]}, "lowest_held_charges_as_the_Fermi_level_rises_through_that_gap": {"bare": {"HSE06": ["+1"], "HISS": ["+1", "0", "−1"], "TASK": ["+1", "0", "−1"], "r²SCAN": ["+1"]}, "passivated": {"HISS": ["0"], "r²SCAN": ["0"]}}, "charge_transition_levels_eV": {"bare": {"+1/0, which are never the lowest together in HSE06": {"HSE06": 3.24, "HISS": 3.59, "TASK": 2.75, "r²SCAN": 2.47}, "+1/−1": {"HSE06": 3.22, "HISS": 3.68, "TASK": 2.93, "r²SCAN": 2.59}, "0/−1, which are never the lowest together in HSE06": {"HSE06": 3.21, "HISS": 3.78, "TASK": 3.1, "r²SCAN": 2.7}}, "passivated": "No deep level was found."}, "agreement_of_the_functionals": {"spread_of_the_binding_energy_at_mid-gap": "0.53 eV, or 12% of HSE06's binding energy", "all_give_the_reaction_with_the_elements_one_sign": true, "all_give_one_effect_on_the_gap": false}, "bare_at_mid-gap_in_HSE06": [{"charge": "+1", "net_spin_moment_mu_B": 0, "atoms": [{"atom": "Si165", "bonds_angstrom": {"N175": 1.647, "N268": 1.717, "N297": 1.78, "N177": 1.845}, "bond_angles_degrees": [83.7, 89.9, 99.9, 106.0, 124.8, 152.1], "iao_charge": 1.49, "iao_charge_in_the_clean_stack": 1.27}], "new_bonds_angstrom": {"Si165–N177": 1.84, "Si204–N250": 2.06}, "largest_move_of_a_host_atom_angstrom": {"within 5 Å": 1.88, "beyond": 0.24}, "included_correction_for_periodic_images_eV": 0.12}], "passivated_in_HSE06": [{"charge": "0", "net_spin_moment_mu_B": 0, "atoms": [{"atom": "F299", "bonds_angstrom": {"Si165": 1.579}, "iao_charge": -0.52}, {"atom": "Si165", "bonds_angstrom": {"F299": 1.579, "N175": 1.668, "N268": 1.7, "N297": 1.762}, "bond_angles_degrees": [101.5, 102.1, 104.8, 109.1, 109.5, 126.9], "iao_charge": 1.64, "iao_charge_in_the_clean_stack": 1.27}], "new_bonds_angstrom": {"Si165–F299": 1.58}, "largest_move_of_a_host_atom_angstrom": {"within 5 Å": 0.17, "beyond": 0.05}, "included_correction_for_periodic_images_eV": 0.0, "near_atoms_angstrom": {"Si165": [-0.72, -0.14, 0.28], "F299": [0.72, 0.14, -0.28], "N175": [-1.57, -0.52, -1.11], "N268": [-0.68, -1.51, 1.29], "N297": [-1.38, 1.45, 0.67], "Si210": [-0.46, 2.67, -0.35], "Si238": [-1.29, 0.47, -2.46], "H176": [-2.55, -0.73, -1.0], "N275": [-0.58, 2.03, -2.03], "N289": [2.99, 0.38, 0.35], "N264": [0.98, 2.91, 0.64], "N248": [1.8, -2.53, 0.68], "Si229": [2.4, 1.85, 1.07], "H170": [1.8, -2.24, -1.7], "H184": [2.02, 1.65, -2.09], "Si218": [2.98, -1.35, 0.84], "Si226": [-2.92, 1.08, 1.4], "Si204": [-2.29, -2.08, 1.63], "N177": [-3.08, -0.56, 1.77]}}], "higher_forms_with_the_passivant": {"charge 0": {"r²SCAN": [{"eV_higher": 0.3, "net_spin_moment_mu_B": 0, "new_bonds_angstrom": {"Si165–F299": 1.58}}, {"eV_higher": 0.49, "net_spin_moment_mu_B": 0, "new_bonds_angstrom": {"Si165–N177": 1.91, "Si165–F299": 1.61, "Si204–N250": 2.06}}]}}, "charges_tried_and_not_held_with_the_passivant": {"r²SCAN": {"+1": "the charge or a change of bonds went elsewhere in the stack"}}, "run_times": ["r²SCAN relaxation in our DFT code, 7 runs (297 to 298 atoms): 88 to 205 s each on 16 vCPUs (AMD EPYC).", "search of the defect's forms with the learned potential PET-MAD, 5 runs (297 to 299 atoms): 315 to 936 s each on 16 vCPUs (AMD EPYC, Intel Xeon).", "r²SCAN single point with a search for lower states in our DFT code, 4 runs (297 to 298 atoms): 146 to 188 s each on 16 vCPUs (AMD EPYC).", "r²SCAN rough single points on the proposed forms in our DFT code, 11 runs (297 to 299 atoms): 78 to 239 s each on 16 vCPUs (AMD EPYC, AMD EPYC 9755, Intel Xeon 6975P-C).", "HSE06 relaxation in our DFT code, 4 runs (297 to 298 atoms): 16 to 36 s each on one H200.", "HSE06 single point with a search for lower states in our DFT code, 4 runs (297 to 298 atoms): 39 to 45 s each on one H200.", "HISS single point with a search for lower states in our DFT code, 4 runs (297 to 298 atoms): 54 to 83 s each on one H200.", "TASK single point with a search for lower states in our DFT code, 4 runs (297 to 298 atoms): 143 to 238 s each on 16 vCPUs (AMD EPYC).", "r²SCAN relaxation in our DFT code, 22 runs (298 to 299 atoms): 12 to 35 s each on one H100.", "relaxations with a learned potential, and not DFT, 8 runs (298 to 299 atoms): 9 to 29 s each on one shared H100.", "r²SCAN single point with a search for lower states in our DFT code, 4 runs (298 to 299 atoms): 13 to 16 s each on one H100.", "HSE06 relaxation in our DFT code, 6 runs (298 to 299 atoms): 18 to 35 s each on one H100.", "HSE06 single point with a search for lower states in our DFT code, 4 runs (298 to 299 atoms): 42 to 46 s each on one H100.", "HISS single point with a search for lower states in our DFT code (298 atoms): 57 s on one H100."]}